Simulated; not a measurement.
{"material": "amorphous Ga₀.₉In₀.₁O₁.₅ on 4H-SiC", "family": "amorphous insulators on GaN and silicon carbide", "design": {"channel": "4H-SiC", "host": "Ga", "guest": "In", "share": 0.1, "nitrogen": 0}, "what": "one cell of amorphous Ga₀.₉In₀.₁O₁.₅", "formula": "Ga45In5O75", "method": "Quenched from the melt with the learned potential PET-MAD, which also gave the vibrations, and relaxed with its cell in r²SCAN (our DFT code). The gap with vibrations is from one snapshot, so its difference from the gap at rest is noisy. A gap is at Γ. It passes over one filled level for every 20 anions, and up to as many empty ones that are spread over fewer than ten atoms. The optical permittivity is from r²SCAN in VASP.", "check_against_measurements": {"summary": "Barriers for holes were compared with 18 photoemission values from three groups, mostly of simple oxides on GaN. A change of insulator within one group's values was 0.63 eV off, against 1.03 eV for predicting no change, but among the metal oxides alone it was hardly better than predicting no change. Barriers for electrons failed the same check (1.6 eV off, no better than no change), and oxynitrides, the interface's own dipole and the other properties are unchecked.", "properties": {"barrier for holes": {"bar": "missed, with an error in a change of 0.63 eV, where 0.5 was allowed and predicting no change gives 1.03", "least_change_taken_as_resolved": "0.65 eV"}}, "failed": {"barrier for electrons": "an error in a change of 1.63 eV, against a bar of 0.50 and 1.60 for predicting no change"}}, "known_limit": "Against 12 measured cases on GaN and SiC, ten of this method's conduction edges were within about 0.8 eV, as often high as low. MgO's was about 3 eV too low, and that of an oxide of Al and Ti 1.5 eV too high. So a change in the barrier for electrons between insulators was no better than predicting none.", "caveats": ["By our own rule, a cell is partly crystallised if its cations' strongest Bragg peak is over half a perfect crystal's. Glassy ones have 0.15 to 0.4 of it, and some lie between.", "The hybrid's gaps of these glasses can miss those of real films by about 2 eV either way. Silica's is 9.9 eV against a measured 8.9 (Afanas'ev and Stesmans, 2000), and MgO's barriers on GaN are 2.3 eV for holes and 0.1 for electrons, against a measured 1.2 and 2.8 (Supardan and colleagues, 2019)."], "quench_ps": 14.1, "partly_crystallised": false, "density_g_cm3": 4.947, "optical_permittivity_zz": 3.411, "gap_ev": {"r2scan": 2.359, "hse06": 3.494, "dielectric_dependent_pbe0": 4.665, "dielectric_dependent_pbe0_with_vibrations": 4.487}, "cations": {"Ga": {"anions_around": 4.267, "median_bond_angstrom": 1.864}, "In": {"anions_around": 5.0, "median_bond_angstrom": 2.136}}, "largest_force_left_ev_angstrom": 0.061, "structure_from_learned_potential": {"lattice_angstrom": [[11.831, 0.0, 0.0], [0.0, 11.831, 0.0], [0.0, 0.0, 11.831]], "sites_fractional": [["O", 0.1861, 0.3082, 0.1871], ["O", 0.1544, 0.1289, 0.3706], ["O", 0.8085, 0.5309, 0.0315], ["O", 0.6267, 0.8855, 0.0978], ["Ga", 0.3434, 0.0557, 0.822], ["Ga", 0.8489, 0.8805, 0.461], ["Ga", 0.7111, 0.0285, 0.834], ["Ga", 0.5433, 0.5857, 0.8496], ["O", 0.5481, 0.0757, 0.188], ["O", 0.3877, 0.2367, 0.1024], ["Ga", 0.9765, 0.9252, 0.1273], ["Ga", 0.408, 0.0797, 0.1199], ["In", 0.48, 0.7551, 0.4798], ["O", 0.9384, 0.4658, 0.838], ["O", 0.8332, 0.9784, 0.1564], ["O", 0.6804, 0.1004, 0.9682], ["O", 0.5506, 0.3243, 0.9556], ["Ga", 0.1354, 0.4571, 0.6166], ["Ga", 0.09, 0.5351, 0.3723], ["Ga", 0.6107, 0.1764, 0.2889], ["O", 0.0951, 0.9041, 0.7868], ["Ga", 0.6776, 0.8139, 0.2385], ["Ga", 0.0978, 0.1939, 0.2444], ["Ga", 0.9173, 0.3271, 0.9096], ["O", 0.4017, 0.0789, 0.9644], ["Ga", 0.1008, 0.6708, 0.1038], ["Ga", 0.6866, 0.0339, 0.11], ["Ga", 0.3458, 0.7141, 0.9805], ["O", 0.3675, 0.203, 0.3397], ["O", 0.8447, 0.2025, 0.6081], ["O", 0.8668, 0.0336, 0.8044], ["O", 0.771, 0.4481, 0.6303], ["O", 0.9996, 0.4067, 0.0442], ["Ga", 0.1342, 0.4329, 0.1113], ["O", 0.552, 0.4715, 0.754], ["In", 0.664, 0.4523, 0.3496], ["O", 0.8312, 0.6522, 0.7871], ["O", 0.7726, 0.7139, 0.1785], ["Ga", 0.8661, 0.4081, 0.1233], ["In", 0.0344, 0.0525, 0.8683], ["O", 0.7271, 0.8946, 0.365], ["O", 0.5893, 0.5366, 0.2033], ["O", 0.1357, 0.7635, 0.6189], ["Ga", 0.2425, 0.6809, 0.6984], ["Ga", 0.5192, 0.1733, 0.672], ["Ga", 0.8856, 0.0601, 0.6554], ["Ga", 0.8766, 0.5223, 0.7048], ["O", 0.2035, 0.52, 0.4862], ["Ga", 0.6944, 0.6062, 0.107], ["O", 0.03, 0.0318, 0.6117], ["O", 0.5538, 0.3117, 0.3357], ["O", 0.3991, 0.7186, 0.1361], ["O", 0.9953, 0.9005, 0.4092], ["O", 0.4658, 0.9309, 0.4364], ["O", 0.6111, 0.8358, 0.5756], ["O", 0.6416, 0.108, 0.4289], ["O", 0.3989, 0.5795, 0.9145], ["O", 0.6941, 0.8748, 0.852], ["Ga", 0.473, 0.6343, 0.2485], ["O", 0.3778, 0.7237, 0.6358], ["Ga", 0.1639, 0.9254, 0.65], ["Ga", 0.6846, 0.2598, 0.9502], ["Ga", 0.8989, 0.5959, 0.9224], ["O", 0.566, 0.7142, 0.7603], ["O", 0.3465, 0.936, 0.7262], ["O", 0.6058, 0.5448, 0.4841], ["O", 0.2398, 0.7316, 0.8491], ["Ga", 0.4547, 0.2691, 0.4555], ["O", 0.9101, 0.1047, 0.3919], ["O", 0.101, 0.5543, 0.2147], ["O", 0.1987, 0.5391, 0.0176], ["O", 0.8143, 0.2955, 0.0303], ["O", 0.7888, 0.9904, 0.5546], ["O", 0.2051, 0.9701, 0.5098], ["Ga", 0.6178, 0.958, 0.473], ["O", 0.2773, 0.3386, 0.8953], ["O", 0.1977, 0.1085, 0.8107], ["O", 0.3527, 0.4535, 0.2774], ["Ga", 0.113, 0.8078, 0.9094], ["Ga", 0.5993, 0.8123, 0.9619], ["O", 0.023, 0.4109, 0.4271], ["O", 0.3947, 0.6361, 0.3867], ["Ga", 0.8832, 0.1164, 0.2347], ["O", 0.7701, 0.307, 0.4166], ["O", 0.7802, 0.2788, 0.8249], ["O", 0.0278, 0.0698, 0.1757], ["O", 0.3235, 0.9851, 0.207], ["In", 0.7242, 0.7722, 0.7008], ["Ga", 0.171, 0.2621, 0.8016], ["Ga", 0.4413, 0.8129, 0.7516], ["O", 0.4222, 0.4045, 0.5265], ["Ga", 0.7481, 0.3035, 0.6767], ["Ga", 0.3428, 0.3106, 0.2285], ["Ga", 0.7846, 0.1585, 0.4702], ["Ga", 0.5681, 0.4559, 0.6043], ["O", 0.0249, 0.7898, 0.1887], ["O", 0.2314, 0.7968, 0.3195], ["O", 0.6037, 0.2957, 0.614], ["Ga", 0.0826, 0.796, 0.3348], ["Ga", 0.9025, 0.3554, 0.3582], ["O", 0.8641, 0.7678, 0.5734], ["O", 0.2128, 0.7801, 0.056], ["Ga", 0.0044, 0.6995, 0.5653], ["O", 0.8231, 0.4584, 0.2618], ["O", 0.7382, 0.1646, 0.2025], ["O", 0.008, 0.5566, 0.6271], ["O", 0.0316, 0.2287, 0.8792], ["O", 0.4321, 0.1466, 0.5454], ["Ga", 0.3472, 0.4969, 0.427], ["Ga", 0.0598, 0.0427, 0.4565], ["O", 0.1302, 0.3171, 0.6671], ["O", 0.955, 0.2674, 0.2376], ["O", 0.6167, 0.6552, 0.9763], ["Ga", 0.2704, 0.495, 0.8829], ["O", 0.2242, 0.5302, 0.7337], ["O", 0.0162, 0.688, 0.9684], ["Ga", 0.4172, 0.2509, 0.9397], ["Ga", 0.3002, 0.8331, 0.1899], ["In", 0.33, 0.0421, 0.4107], ["O", 0.0358, 0.9256, 0.9872], ["O", 0.0271, 0.6719, 0.4124], ["O", 0.6326, 0.0799, 0.7147], ["O", 0.4151, 0.1923, 0.7844], ["O", 0.5569, 0.7518, 0.3106], ["O", 0.4466, 0.8225, 0.9162]]}, "structure_after_r2scan": {"lattice_angstrom": [[11.745, 0.012, -0.271], [0.012, 12.105, 0.139], [-0.271, 0.139, 11.604]], "sites_fractional": [["O", 0.1882, 0.32, 0.1874], ["O", 0.1514, 0.1333, 0.3721], ["O", 0.8134, 0.5332, 0.0405], ["O", 0.6259, 0.8853, 0.095], ["Ga", 0.3435, 0.0555, 0.8176], ["Ga", 0.8454, 0.8825, 0.4569], ["Ga", 0.7178, 0.0215, 0.8366], ["Ga", 0.5507, 0.5897, 0.8451], ["O", 0.5446, 0.0666, 0.1906], ["O", 0.384, 0.2292, 0.0996], ["Ga", 0.9786, 0.9447, 0.1323], ["Ga", 0.4002, 0.0737, 0.1207], ["In", 0.4585, 0.7669, 0.4758], ["O", 0.9354, 0.4678, 0.8412], ["O", 0.8343, 0.9904, 0.1589], ["O", 0.6864, 0.0978, 0.9662], ["O", 0.5574, 0.3129, 0.9613], ["Ga", 0.1247, 0.456, 0.6033], ["Ga", 0.0877, 0.5472, 0.3703], ["Ga", 0.6047, 0.1746, 0.284], ["O", 0.0999, 0.9087, 0.7937], ["Ga", 0.6696, 0.812, 0.2395], ["Ga", 0.0999, 0.2078, 0.2421], ["Ga", 0.9258, 0.3291, 0.9154], ["O", 0.4054, 0.072, 0.9639], ["Ga", 0.0768, 0.6958, 0.1212], ["Ga", 0.6819, 0.0315, 0.1116], ["Ga", 0.3347, 0.6908, 0.9832], ["O", 0.3627, 0.2023, 0.3352], ["O", 0.8501, 0.1946, 0.61], ["O", 0.8737, 0.0298, 0.8105], ["O", 0.7804, 0.4362, 0.6198], ["O", 0.0067, 0.4129, 0.0476], ["Ga", 0.1454, 0.4502, 0.1084], ["O", 0.5765, 0.4788, 0.7533], ["In", 0.6643, 0.4409, 0.3469], ["O", 0.823, 0.6473, 0.7817], ["O", 0.7707, 0.7146, 0.1921], ["Ga", 0.8764, 0.4084, 0.1308], ["In", 0.0442, 0.0556, 0.8761], ["O", 0.7203, 0.9026, 0.3579], ["O", 0.5911, 0.5383, 0.2041], ["O", 0.1254, 0.767, 0.6221], ["Ga", 0.2324, 0.675, 0.6971], ["Ga", 0.5262, 0.1659, 0.6717], ["Ga", 0.8926, 0.0542, 0.6589], ["Ga", 0.8723, 0.5219, 0.7021], ["O", 0.2073, 0.5237, 0.4819], ["Ga", 0.7005, 0.6067, 0.1138], ["O", 0.0375, 0.0349, 0.6145], ["O", 0.5487, 0.3065, 0.3287], ["O", 0.3936, 0.7089, 0.1371], ["O", 0.9927, 0.9054, 0.4124], ["O", 0.4569, 0.9365, 0.4291], ["O", 0.608, 0.8349, 0.5654], ["O", 0.6376, 0.1071, 0.4289], ["O", 0.406, 0.5766, 0.9007], ["O", 0.6965, 0.8713, 0.8545], ["Ga", 0.4764, 0.6298, 0.2541], ["O", 0.3627, 0.7305, 0.6334], ["Ga", 0.1666, 0.9228, 0.6531], ["Ga", 0.6945, 0.2543, 0.9532], ["Ga", 0.8953, 0.5935, 0.9233], ["O", 0.5591, 0.7212, 0.7588], ["O", 0.3352, 0.9358, 0.7251], ["O", 0.6075, 0.5291, 0.478], ["O", 0.2319, 0.7246, 0.8496], ["Ga", 0.4541, 0.2656, 0.4535], ["O", 0.9098, 0.1078, 0.3879], ["O", 0.1006, 0.5663, 0.2108], ["O", 0.225, 0.5327, 0.0083], ["O", 0.8247, 0.297, 0.0367], ["O", 0.7942, 0.9901, 0.5521], ["O", 0.2003, 0.9613, 0.5033], ["Ga", 0.612, 0.958, 0.4659], ["O", 0.288, 0.3314, 0.8843], ["O", 0.1991, 0.1129, 0.8089], ["O", 0.3575, 0.453, 0.2727], ["Ga", 0.1116, 0.808, 0.9142], ["Ga", 0.5958, 0.8093, 0.9597], ["O", 0.0238, 0.4261, 0.4384], ["O", 0.4008, 0.629, 0.3922], ["Ga", 0.8805, 0.1318, 0.2278], ["O", 0.7718, 0.2999, 0.4162], ["O", 0.7879, 0.276, 0.8277], ["O", 0.0245, 0.0928, 0.1639], ["O", 0.3129, 0.9777, 0.1998], ["In", 0.7175, 0.7745, 0.6994], ["Ga", 0.169, 0.2623, 0.7977], ["Ga", 0.4246, 0.8083, 0.7582], ["O", 0.4233, 0.3954, 0.5267], ["Ga", 0.7594, 0.2967, 0.6743], ["Ga", 0.3487, 0.3126, 0.2218], ["Ga", 0.7851, 0.1515, 0.4693], ["Ga", 0.5757, 0.4465, 0.6036], ["O", 0.0233, 0.8117, 0.2039], ["O", 0.2409, 0.791, 0.3253], ["O", 0.6078, 0.2893, 0.6185], ["Ga", 0.0945, 0.8092, 0.3536], ["Ga", 0.9043, 0.358, 0.3719], ["O", 0.8558, 0.7683, 0.5688], ["O", 0.2033, 0.7736, 0.0604], ["Ga", 0.9947, 0.7007, 0.5649], ["O", 0.8258, 0.4593, 0.2674], ["O", 0.7301, 0.1698, 0.197], ["O", 0.0038, 0.5607, 0.6278], ["O", 0.0376, 0.2305, 0.884], ["O", 0.4308, 0.1438, 0.5443], ["Ga", 0.3492, 0.4926, 0.4254], ["Ga", 0.0561, 0.0459, 0.456], ["O", 0.1197, 0.3199, 0.6618], ["O", 0.9562, 0.2796, 0.2462], ["O", 0.6233, 0.6571, 0.9768], ["Ga", 0.2833, 0.4832, 0.8729], ["O", 0.2234, 0.5254, 0.7247], ["O", 0.0072, 0.6921, 0.9734], ["Ga", 0.4237, 0.2417, 0.9381], ["Ga", 0.3021, 0.8271, 0.189], ["In", 0.3223, 0.0478, 0.4138], ["O", 0.0391, 0.9278, 0.9947], ["O", 0.0282, 0.6801, 0.4115], ["O", 0.6362, 0.0669, 0.7095], ["O", 0.4232, 0.1846, 0.782], ["O", 0.5466, 0.7568, 0.3102], ["O", 0.4376, 0.811, 0.9209]]}, "run_times": ["r²SCAN and HSE06 on the channel's crystal in our DFT code (8 atoms): 8 s on 16 vCPUs (Intel Xeon).", "melt, quench and vibrations of the glass with PET-MAD, 6 runs (125 atoms): 2,489 to 2,679 s each on 4 vCPUs (AMD EPYC).", "r²SCAN relaxation of the glass in our DFT code, 6 runs (125 atoms): 216 to 1,384 s each on 16 vCPUs (AMD EPYC, Intel Xeon).", "levels of the glass in our DFT code, once with HSE06 and twice with dielectric-dependent PBE0, 6 runs (125 atoms): 397 to 1,315 s each on 16 vCPUs (AMD EPYC, Intel Xeon).", "melt and quench of the insulator on the channel with PET-MAD, 10 runs (295 atoms): 1,410 to 2,205 s each on 16 vCPUs (AMD EPYC).", "r²SCAN relaxation of the stack in our DFT code, 10 runs (391 atoms): 212 to 518 s each on 16 vCPUs (Intel Xeon)."]}